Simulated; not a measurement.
{"material": "Fm-3m Ag(111) on Fd-3m LaPt₂(111)", "family": "joints between two conductors", "design": {"substrate": "LaPt2", "film": "Ag", "fit": 1}, "method": "One abrupt interface between two stoichiometric slabs in vacuum, at 0 K, with the film strained to the substrate. Indices are on the axes of each space group's standard setting. Each crystal was relaxed beforehand in r²SCAN+rVV10 in VASP. The learned potential PET-MAD ranked its faces and endings, and with D3 chose the arrangement, and but for magnetic metals and some other magnets set the film's thinning and inner displacements and each slab's far face, which DFT holds as they are. r²SCAN+rVV10 in our DFT code (PAW, 480 eV, dipole correction) relaxed up to 6 Å on each side of the interface, and the same atoms of each slab alone, for up to three pairs of endings. The values are those of the pair with the highest work of separation less the cost of its two cuts, which is the potential's less what the bare slabs gain in DFT.", "check_against_measurements": {"summary": "The works were compared with published values for 30 pairs. The 6 pairs of solid elements, whose values rest on estimated surface energies, were 0.27 J/m² off (root mean square), but the 24 of a metal on a carbide, nitride or boride, mostly measured as liquid drops and then raised by 28% (the median by which the solid metals' calculated surface energies exceed their liquids' measured surface tensions), were 1.3 J/m² too high on average, and their differences hardly beat predicting none (1.15 against 1.26 J/m²). The work functions of 41 faces, nearly all of elements, were 0.31 eV off, and 0.11 eV too low on average. Works between other compounds, and the distance, are unchecked. About a fifth of the library was added after this comparison: most of its magnets, ordered alloys and semimetals, every crystal of over 24 atoms, and those with Pr, Nd or a noble gas.", "properties": {"work of separation": {"bar": "missed, with an error in a change of 1.18 J/m², against a bar of 0.45 and 1.44 for predicting no change", "least_change_taken_as_resolved": "1.45 J/m²"}, "contact potential": {"bar": "missed, with an error in a change of 0.41 eV, against a bar of 0.30 and 0.82 for predicting no change", "least_change_taken_as_resolved": "0.45 eV"}}}, "warnings": ["Nothing tests how far the two crystals would react in time, or whether this interface could be grown. Other faces, endings or oxygen contents can give very different values."], "caution": "Some of these results are doubtful; see the notes after them.", "substrate": {"formula": "LaPt2", "space_group": "Fd-3m", "lattice_lengths_A": [7.801, 7.801, 7.801], "face": "(111)", "cells_in_the_ending": 1, "outer_planes_before_relaxing": "Pt, La at 0.6 Å, Pt₃ at 2.3 Å", "on_the_relaxed_bare_face": "each element's outermost atom lies at a depth of 0.0 Å for Pt and 0.3 Å for La", "bare_work_function_eV": 3.91}, "film": {"formula": "Ag", "space_group": "Fm-3m", "lattice_lengths_A": [4.083, 4.083, 4.083], "face": "(111)", "cells_in_the_ending": 1, "outer_planes_before_relaxing": "Ag, Ag at 2.4 Å", "note": "The lattice lengths are the unstrained crystal's, and the bare levels the strained film's.", "bare_work_function_eV": 4.71}, "fit": "4 cells of Ag(111) on 1 of LaPt₂(111), with [01-1] along [10-1], in 26.3 Å² and 38 atoms; the film is strained by −4.5% and −4.5% in the plane and +3.7% along its normal", "values": {"work_of_separation_J_per_m2": 2.5, "shortest_distance_across_A": 2.78, "contact_potential_eV": 0.8}, "standard_errors": {}, "definitions": {"work_of_separation_J_per_m2": "The energy to part the interface into two relaxed slabs, with the film still strained.", "shortest_distance_across_A": "The shortest distance between an atom of the substrate and one of the film.", "contact_potential_eV": "The film's work function less the substrate's, on the bare faces that join."}, "search": ["the learned potential PET-MAD, with D3's dispersion, relaxed 48 placings of 3 pairs of endings, and has a work of separation of 2.63 J/m² for this one", "LaPt₂ ends, before relaxing and in one cell of its face, in Pt, La at 0.6 Å, Pt₃ at 2.3 Å"], "other_endings": ["in the same DFT with LaPt₂ ending in La, Pt at 0.6 Å, La at 1.1 Å, Pt₃ at 2.8 Å, which ranks 0.34 J/m² behind: contact potential +1.28 eV and work of separation 2.27 J/m², with a bare work function of 3.43 eV for LaPt₂ and Ag–Pt nearest across (its joined cell's furthest atom, of Ag, moved 0.51 Å)", "in the same DFT with LaPt₂ ending in La, Pt₃ at 1.7 Å, which ranks 0.86 J/m² behind: contact potential +2.35 eV and work of separation 1.64 J/m², with a bare work function of 2.36 eV for LaPt₂ and Ag–Pt nearest across (its joined cell's furthest atom, of Ag, moved 1.52 Å; less sure, for a rearranged joined cell)"], "bonding": "shortest distance across 2.78 Å (Ag–Pt, the film's atom first); contacts within 1.17 times their covalent radii and 0.7 Å of both atoms' shortest: Ag–Pt 11.4 per nm² at 2.78 Å, Ag–La 22.8 per nm² at 3.18–3.47 Å", "structure": {"cell_A": [[5.516, 0.0, 0.0], [-2.758, 4.777, 0.0], [0.0, 0.0, 38.4]], "symbols": "La Pt Pt Pt La Pt La Pt Pt Pt La Pt La Pt Pt Pt La Pt Ag Ag Ag Ag Ag Ag Ag Ag Ag Ag Ag Ag Ag Ag Ag Ag Ag Ag Ag Ag", "substrate_atoms": 18, "positions_from_the_learned_potential_A": [[-0.01, 3.2, 6.85], [4.16, 0.79, 8.36], [1.38, 0.79, 8.35], [2.76, 3.2, 8.36], [0.0, 3.19, 10.12], [2.76, 1.59, 10.62], [5.51, 0.0, 11.18], [1.38, 2.39, 12.86], [-1.38, 2.39, 12.86], [2.76, 0.0, 12.86], [2.75, 4.77, 14.58], [-0.01, 3.18, 15.09], [2.75, 1.59, 15.7], [-1.38, 3.98, 17.33], [1.37, 3.98, 17.33], [-0.01, 1.6, 17.33], [2.75, 1.61, 19.09], [0.0, 0.01, 19.56], [-1.38, 4.0, 31.55], [2.76, 3.2, 29.09], [-1.39, 2.41, 26.66], [-1.38, 3.99, 24.22], [2.74, 3.2, 21.85], [2.76, 1.61, 31.55], [1.38, 0.82, 29.09], [2.75, 0.02, 26.66], [2.75, 1.61, 24.23], [1.38, 0.8, 21.84], [1.38, 4.0, 31.55], [-0.0, 3.2, 29.09], [1.37, 2.41, 26.66], [1.36, 4.0, 24.22], [-0.02, 3.2, 20.48], [-0.0, 1.61, 31.55], [4.14, 0.82, 29.09], [-0.01, 0.02, 26.66], [-0.01, 1.63, 24.22], [4.14, 0.82, 21.84]], "relaxed_positions_A": [[-0.01, 3.2, 6.85], [4.16, 0.79, 8.36], [1.38, 0.79, 8.35], [2.76, 3.2, 8.36], [0.0, 3.19, 10.12], [2.76, 1.59, 10.62], [5.51, 0.0, 11.18], [1.38, 2.39, 12.86], [-1.38, 2.39, 12.86], [2.76, 0.0, 12.86], [2.76, 4.78, 14.6], [0.0, 3.19, 15.1], [2.75, 1.6, 15.69], [-1.36, 3.98, 17.33], [1.37, 3.98, 17.33], [0.01, 1.6, 17.33], [2.75, 1.6, 19.06], [0.0, 0.0, 19.54], [-1.37, 3.99, 31.54], [2.76, 3.2, 29.08], [-1.38, 2.4, 26.65], [-1.38, 4.0, 24.22], [2.75, 3.2, 21.82], [2.76, 1.6, 31.54], [1.38, 0.81, 29.08], [2.76, 0.01, 26.65], [2.75, 1.61, 24.21], [1.38, 0.8, 21.82], [1.38, 3.99, 31.54], [0.01, 3.2, 29.08], [1.38, 2.4, 26.65], [1.36, 4.0, 24.21], [-0.01, 3.19, 20.45], [0.01, 1.6, 31.54], [4.14, 0.81, 29.08], [0.0, 0.01, 26.65], [-0.01, 1.62, 24.21], [4.15, 0.81, 21.81]], "largest_force_eV_per_A": 0.015}, "notes_on_the_results": {"warnings": ["The joined cell has rearranged, moving an atom of Ag in Ag by 1.3 Å, and another search could end elsewhere."]}, "run_times": ["structure search with the learned potential PET-MAD and D3 (38 atoms): 122 s on 16 vCPUs (AMD EPYC).", "r²SCAN+rVV10 relaxation of a slab in our DFT code, 3 runs (18 to 38 atoms): 46 to 389 s each on 16 vCPUs (AMD EPYC, Intel Xeon).", "r²SCAN+rVV10 single point of a slab in our DFT code, 3 runs (18 to 38 atoms): 107 to 307 s each on 16 vCPUs (AMD EPYC, Intel Xeon).", "r²SCAN+rVV10 relaxation of a slab in our DFT code, 4 runs (18 to 38 atoms): 18 to 78 s each on 16 vCPUs (AMD EPYC, Intel Xeon).", "r²SCAN+rVV10 single point of a slab in our DFT code, 4 runs (18 to 38 atoms): 27 to 177 s each on 16 vCPUs (AMD EPYC, Intel Xeon)."]}